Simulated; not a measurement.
{"formula": "BaSrLaBiO6", "space_group": "P222", "property": "band gap", "method": {"name": "HSE06, without phonons or spin–orbit coupling, but for the values that name the coupling", "program": "dft", "known_error": "In our tests on 150 semiconductors to which it gave 1 to 4 eV, HSE06 missed the measured gap by 0.3 eV on average, and was up to about 1 eV too narrow in ionic ones."}, "notes": ["The change that spin–orbit coupling makes to the gap is from HSE06 made self-consistent with it.", "Coordinates of k are in the reciprocal axes of the conventional cell."], "values": {"band_gap_eV": 3.56, "gap_type": "indirect", "valence_top_at": "zone-boundary point k = (0.5, 0.5, 0.5)", "conduction_bottom_at": "Γ", "least_direct_gap_eV": 3.72, "least_direct_gap_at": "Γ", "band_gap_with_spin_orbit_eV": 3.53, "least_direct_gap_with_spin_orbit_eV": 3.76}, "structure": {"cell": {"a": 8.738, "b": 8.745, "c": 8.698}, "sites": [["Ba", "1a", 0, 0, 0], ["Ba", "1b", 0.5, 0, 0], ["Ba", "1c", 0, 0.5, 0], ["Ba", "1f", 0.5, 0, 0.5], ["Sr", "1d", 0, 0, 0.5], ["Sr", "1e", 0.5, 0.5, 0], ["Sr", "1g", 0, 0.5, 0.5], ["Sr", "1h", 0.5, 0.5, 0.5], ["La", "4u", 0.2502, 0.2517, 0.7486], ["Bi", "4u", 0.2493, 0.2529, 0.2538], ["O", "4u", 0.0142, 0.2364, 0.2053], ["O", "4u", 0.2204, 0.4865, 0.3024], ["O", "4u", 0.2057, 0.2019, 0.4861], ["O", "4u", 0.275, 0.016, 0.2132], ["O", "4u", 0.2921, 0.2987, 0.0179], ["O", "4u", 0.4848, 0.2765, 0.3011]], "relaxed_in": "r²SCAN", "starting_structure": "a calculated one from the Materials Project"}, "ground_state": {"method": "r²SCAN", "program": "dft", "energy_above_hull_meV_per_atom": 25, "band_gap_eV": 2.67, "band_gap_with_spin_orbit_eV": 2.64, "magnetic_order": "none"}, "notes_on_the_results": {"notes": ["The remaining notes are on the crystal's structure and ground state.", "Another structure of this formula, one from the Materials Project in space group P-1, lies 14 meV per atom below the crystal."]}, "run_times": {"this_property": ["HSE06 single point with band energies (40 atoms, 3×3×3 k-mesh, bands at 7 k-points): 64 s on 32 vCPUs (Intel Xeon).", "HSE06 single point with band energies (40 atoms, 8 k-points, bands at 1 k-point): 33 s on 16 vCPUs (AMD EPYC).", "HSE06+SOC single point with band energies (40 atoms, 8 k-points, bands at 1 k-point): 4.0 min on 32 vCPUs (Intel Xeon).", "Together these used 2.8 vCPU-hours."]}}